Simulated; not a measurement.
{"formula": "In2Se3", "space_group": "I4_1md", "property": "phonon spectrum", "method": {"name": "harmonic phonons by finite displacements in r²SCAN+rVV10", "program": "The DFT code for the forces and phonopy 4.13 for the interpolation, with our own scripts for the force constants and sums", "known_error": "In our tests of r²SCAN on insulators without moments, the highest optical frequency at Γ, without any longitudinal shift, was typically 1.3% from the measured one (91 crystals) and the entropy at 298 K 1.2% (62), with nine in ten within about 6 and 4%, but one soft polar mode was 30% too low."}, "notes": ["The force constants are from frozen waves at 4 distinct wavevectors, on a superlattice that is at least 15 Å across.", "The LO–TO splitting is from Born charges and ε∞ found by perturbation theory with r²SCAN.", "The optical frequencies at Γ are without the shift of the longitudinal modes.", "The sums over the modes are given whether or not the crystal survives to each temperature, and leave out anharmonicity and thermal expansion.", "An instability between the calculated wavevectors could be missed, as could a weak one to a uniform strain.", "The Debye temperature is that of a Debye spectrum with the same mean frequency, and can lie far from the usual one, which rests on the sound waves.", "The dispersion's lines are in the reciprocal axes of the conventional cell, and run from Γ up to the wave that doubles the primitive cell. A point with * is interpolated, which is least sure for the lowest branches, and can make a real mode imaginary. At ζ = 0 the longitudinal modes have their shift for that direction.", "Wavevectors q are in the reciprocal axes of the conventional cell.", "The remaining notes are on the crystal's structure and ground state.", "The gap in r²SCAN+rVV10 is typically 20 to 30% too narrow, by our tests."], "caution": "The crystal's structure or ground state is in some doubt; see the notes after the results.", "structure": {"cell": {"a": 7.512, "c": 11.767}, "sites": [["In", "8b", 0, 0.2358, 0], ["Se", "4a", 0, 0, 0.616], ["Se", "8b", 0, 0.2417, 0.2204]], "relaxed_in": "r²SCAN+rVV10", "starting_structure": "a calculated one from the Alexandria database"}, "values": {"has_imaginary_modes": false, "highest_frequency_cm-1": 255, "optical_frequencies_at_gamma_cm-1": [30, 37, 37, 42, 42, 64, 65, 68, 68, 97, 132, 154, 163, 163, 164, 168, 188, 188, 189, 195, 200, 200, 208, 233, 233, 244, 247], "highest_longitudinal_frequency_at_gamma_cm-1": 255, "frequencies_at_zone_boundary_cm-1": {"q = (1/2, 0, 1/2)": [13, 24, 25, 37, 39, 46, 52, 59, 60, 64, 73, 83, 98, 117, 156, 161, 162, 164, 171, 186, 188, 188, 198, 200, 211, 214, 232, 237, 243, 250], "q = (0, 0, 1)": [15, 15, 36, 36, 50, 50, 53, 53, 56, 56, 75, 75, 122, 122, 159, 159, 163, 163, 171, 171, 188, 188, 196, 196, 221, 221, 232, 232, 242, 242], "q = (1/2, 1/2, 0)": [17, 17, 36, 36, 51, 51, 59, 59, 64, 64, 82, 82, 98, 98, 158, 158, 163, 163, 179, 179, 187, 187, 205, 205, 210, 210, 239, 239, 244, 244]}, "dispersion_cm-1": {"(ζ, 0, 0)": {"ζ = 0": [0, 0, 0, 30, 37, 37, 42, 45, 64, 65, 68, 68, 97, 132, 154, 163, 164, 168, 175, 188, 189, 194, 195, 200, 204, 208, 233, 244, 245, 247], "ζ = 1/2*": [20, 20, 29, 37, 42, 48, 50, 58, 60, 63, 71, 83, 96, 118, 157, 161, 162, 164, 172, 184, 188, 191, 198, 199, 208, 214, 232, 241, 243, 247], "ζ = 1": [15, 15, 36, 36, 50, 50, 53, 53, 56, 56, 75, 75, 122, 122, 159, 159, 163, 163, 171, 171, 188, 188, 196, 196, 221, 221, 232, 232, 242, 242]}, "(ζ, ζ, 0)": {"ζ = 0": [0, 0, 0, 30, 37, 37, 42, 45, 64, 65, 68, 68, 97, 132, 154, 163, 164, 168, 175, 188, 189, 194, 195, 200, 204, 208, 233, 244, 245, 247], "ζ = 1/4*": [10, 26, 27, 36, 42, 44, 46, 55, 61, 65, 74, 74, 93, 122, 156, 161, 163, 164, 176, 185, 187, 191, 199, 205, 207, 207, 237, 239, 244, 248], "ζ = 1/2": [17, 17, 36, 36, 51, 51, 59, 59, 64, 64, 82, 82, 98, 98, 158, 158, 163, 163, 179, 179, 187, 187, 205, 205, 210, 210, 239, 239, 244, 244]}, "(0, 0, ζ)": {"ζ = 0": [0, 0, 0, 30, 37, 37, 42, 42, 64, 65, 68, 68, 101, 132, 154, 163, 163, 164, 169, 188, 188, 189, 200, 200, 208, 214, 233, 233, 244, 255], "ζ = 1/2*": [16, 16, 35, 35, 35, 40, 47, 47, 60, 63, 71, 71, 109, 130, 156, 163, 164, 164, 169, 181, 186, 186, 198, 198, 215, 217, 233, 233, 243, 250], "ζ = 1": [15, 15, 36, 36, 50, 50, 53, 53, 56, 56, 75, 75, 122, 122, 159, 159, 163, 163, 171, 171, 188, 188, 196, 196, 221, 221, 232, 232, 242, 242]}}, "density_of_states": {"bin_width_cm-1": 20, "percent_of_modes": [3, 11, 13, 11, 4, 3, 1, 4, 14, 13, 10, 6, 7]}, "mean_frequency_cm-1": 132, "mean_frequency_by_element_cm-1": {"In": 124, "Se": 137}, "debye_temperature_of_the_mean_frequency_K": 253, "widest_gap_cm-1": 22, "branch_groups": [{"branches": 12, "range_cm-1": [0, 84], "kinetic_energy_percent": {"Se": 53, "In": 47}}, {"branches": 2, "range_cm-1": [90, 132], "kinetic_energy_percent": {"In": 57, "Se": 43}}, {"branches": 12, "range_cm-1": [154, 221], "kinetic_energy_percent": {"Se": 74, "In": 26}}, {"branches": 4, "range_cm-1": [232, 255], "kinetic_energy_percent": {"In": 50, "Se": 50}}], "zero_point_energy_meV_per_atom": 24.6, "vibrational_free_energy_meV_per_atom": {"50 K": 23, "100 K": 15, "200 K": -13, "298 K": -52, "600 K": -215, "1000 K": -492}, "vibrational_entropy_J_per_K_mol_atoms": {"50 K": 9.2, "100 K": 19.1, "200 K": 33.5, "298 K": 42.8, "600 K": 59.8, "1000 K": 72.5}, "isochoric_heat_capacity_J_per_K_mol_atoms": {"50 K": 10.8, "100 K": 18.0, "200 K": 22.7, "298 K": 23.9, "600 K": 24.7, "1000 K": 24.8}, "isochoric_specific_heat_at_298_K_J_per_g_K": 0.256, "mean_on_site_force_constant_N_per_m": {"In": 146, "Se": 113}, "rms_displacement_along_one_axis_at_298_K_Å": {"In": 0.157, "Se": 0.179}, "rms_displacement_along_one_axis_at_0_K_Å": {"In": 0.046, "Se": 0.053}, "rms_displacement_by_axis_at_298_K_Å": {"In": {"c": 0.156, "perpendicular to c": 0.157}, "Se": {"c": 0.155, "perpendicular to c": 0.19}}}, "measured": ["Measured on In2Se3 (R3m): heat capacity 24.76 J/(K·mol of atoms) (298.15 K, Tian-Calvet and relaxation calorimetry).", "Measured on In2Se3 (α): heat capacity 24.22 J/(K·mol of atoms) (298.15 K).", "Measured on In2Se3 (α): heat capacity 124.1 J/(mol K) (298.15 K, mean of several calorimetric measurements).", "Measured on In2Se3 (3-layer polytype, R3m): highest zone-centre phonon 247.5 cm⁻¹ (powder, Raman).", "Measured on In2Se3 (R3m): standard entropy 203.1 J/(mol K) (298.15 K, integrated measured heat capacity).", "Measured on In2Se3 (phase not stated): standard entropy 201.3 J/(mol K), or 40.26 J/(K·mol of atoms) (298.15 K).", "Measured on In2Se3 (hexagonal): standard entropy 195 J/(mol K)."], "ground_state": {"method": "r²SCAN+rVV10", "program": "dft", "energy_above_hull_meV_per_atom": 46, "magnetic_order": "none"}, "notes_on_the_results": {"notes": ["The zone's boundary is listed only where a wave doubles the cell. The softest mode there has 58% of its kinetic energy on Se and 42% on In, and moves the atoms mostly perpendicular to c. Se moves furthest.", "The remaining notes are on the crystal's structure and ground state.", "The crystal lies 46 meV per atom above another structure of this formula, one built by analogy with a form of In₂S₃, in space group I4_1/amd.", "Another structure of this formula, a measured one (COD 2106380) in space group P6_1, lies 42 meV per atom below the crystal."]}, "run_times": {"this_property": ["r²SCAN+rVV10 single point (10 atoms, 4×4×4 k-mesh): 18 s on 4 vCPUs (AMD EPYC).", "r²SCAN+rVV10 single point, 41 runs: from 10 s (10 atoms, 4×4×4 k-mesh) to 29 s (20 atoms, 32 k-points) on 16 vCPUs, summing to 13 min.", "r²SCAN DFPT permittivity and Born charges with their ground state (10 atoms, 75 k-points, further k-points of its own for the field's response): 37 s on 16 vCPUs (AMD EPYC).", "phonopy, phonon spectrum and thermal properties from given force constants (10 atoms): 2 s on 4 vCPUs (AMD EPYC).", "phonopy, phonon density of states from given force constants (10 atoms): 1 s on 4 vCPUs (AMD EPYC).", "phonopy, phonon dispersion from given force constants (10 atoms): 1 s on 4 vCPUs (AMD EPYC).", "Together these used 3.7 vCPU-hours."]}}